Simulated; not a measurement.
{"material": "amorphous Pb₅₀Ba₄₀Bi₁₀ oxide", "nominal_atomic_percent": {"Ba": 19.51, "Bi": 4.88, "O": 51.22, "Pb": 24.39}, "how_its_cells_were_made": "The learned potential PET-MAD-S 1.6 cooled 6 melts of about 100 atoms (starting temperature 3900 to 4500 K) at 86 to 98 K/ps, with its pressure corrected to DFT's, to 45% of their starting temperature, and then to 300 K in a few ps. VASP, in r²SCAN+rVV10 without spin, then relaxed each glass's atoms and volume at 0 K. Springs kept the hot anions from pairing. So fast a quench leaves more disorder than a real glass has, and the composition may really crystallise or unmix.", "cells": 6, "density": {"method": "The volume that VASP's r²SCAN+rVV10 gave after the learned potential's quench.", "known_error": "It was 4% from the measured density (root mean square) in 45 oxide glasses and dense films.", "g_per_cm3": 6.96}, "thermal_conductivity": {"method": "Calculated by the harmonic theory of Allen and Feldman, in r²SCAN+rVV10 without spin, by our plane-wave PAW DFT code. That relaxed each cell's atoms again at its volume, to 0.003 eV/Å, and found its force constants by perturbation theory, at 500 eV and Γ. They were interpolated to 4×4×4 wavevectors, with the long-ranged forces of the Born charges. A mode's diffusivity sums its couplings to the others by the heat flux, and we gave that sum's delta function a Gaussian's standard deviation of 0.51 to 0.53 meV, which is four spacings of the lower half of the modes. The modes have Bose–Einstein statistics, and the structure is frozen at every temperature. Anharmonicity, the long free paths of sound waves, any electrons' heat and a film's interfaces are left out.", "known_error": "It usually reads low, and it failed its check on films. For about 55 bulk oxide glasses at room temperature, it gave a median 0.8 of the measured value, and 0.65 to 1.1 for eight in ten. About a quarter of those were measured as diffusivities, which we multiplied by our own heat capacities. For 19 oxide and nitride films the median was 0.8 too, but that range was 0.5 to 1.6, and it predicted the changes between one laboratory's films no better than assuming none. In–Zn and In–Ga–Zn oxides read 0.45 to 0.75, and no oxide of Hf or Zr could be checked. Other temperatures are nearly unchecked, and the cold values can be much lower still, as Si₃N₄'s was at 100 K.", "numerical_tests": "In tests on three to fourteen oxide cells each, other k-points, a higher cutoff or HSE06 moved the value at 300 K by under 2%. Twice the atoms moved Al₂O₃'s by 2%, and SiO₂'s by −1 ± 8%. VASP's force constants, with our own sum, agreed within 3% in two cells.", "cautions": ["Some of these results are doubtful; see the notes after them."], "at_300_k_w_per_m_k": 0.334, "its_standard_error_over_the_cells": 0.009, "by_cell_at_300_k_w_per_m_k": {"1": 0.328, "2": 0.356, "3": 0.323, "4": 0.307, "5": 0.325, "6": 0.364}, "thermal_diffusivity_at_300_k_mm2_per_s": 0.207, "by_temperature_w_per_m_k": {"100 K": 0.217, "150 K": 0.265, "200 K": 0.298, "250 K": 0.32, "300 K": 0.334, "400 K": 0.35, "500 K": 0.359, "600 K": 0.364}, "notes_on_the_results": {"cautions": ["In cell 1, the Bragg reflections are near or over our limit for a glass, so there may be some crystalline order.", "In cell 1, some interpolated modes away from Γ are imaginary, and are left out."]}}, "minimum_thermal_conductivity": {"method": "Cahill and Pohl's formula, for comparison, with the speeds of sound from Voigt's averages of VASP's r²SCAN+rVV10 elastic constants. For those a learned potential proposed how the ions follow a strain.", "known_error": "For about 75 oxides and nitrides, the value at 300 K was a median 1.0 times the measured one, and 0.7 to 1.6 for eight in ten. Such cells' Young's moduli average about a fifth under the measured ones, so the speeds are probably a tenth low.", "longitudinal_and_transverse_speeds_km_per_s": [2.38, 1.28], "at_300_k_w_per_m_k": 0.33, "at_high_temperature_w_per_m_k": 0.34}, "thermodynamics": {"method": "Our harmonic sums over the same r²SCAN+rVV10 modes of our DFT code, at constant volume.", "known_error": "They weren't checked against measurements. They leave out anharmonicity, expansion, the glass transition and the configurational entropy.", "heat_capacity_j_per_g_k": {"100 K": 0.147, "150 K": 0.184, "200 K": 0.207, "250 K": 0.222, "300 K": 0.232, "400 K": 0.243, "500 K": 0.249, "600 K": 0.252}, "vibrational_entropy_at_300_k_j_per_k_and_mole_of_atoms": 34.7, "zero_point_energy_mev_per_atom": 39.3}, "vibrations": {"method": "Our sums over the same harmonic r²SCAN+rVV10 modes and Allen–Feldman diffusivities of our DFT code, with the cells pooled. A participation ratio is 1 where all atoms share a mode's energy equally.", "known_error": "They weren't checked against measurements. In four cells of various glasses, VASP's wavenumbers agreed within about 5 cm⁻¹ (root mean square). So small a cell describes the lowest band poorly, and overstates a localised mode's participation ratio.", "columns": ["per cent of the modes", "their mean diffusivity in mm²/s", "per cent of the conductivity at 300 K", "their mean participation ratio at Γ", "per cent of the infrared intensity at Γ, by the Born charges of every cell"], "by_wavenumber_per_cm": {"0 to 50": [12.4, 0.325, 21.8, 0.3, 0.5], "50 to 100": [21.9, 0.22, 25.9, 0.32, 1.8], "100 to 150": [14.4, 0.137, 10.4, 0.29, 4.0], "150 to 200": [7.2, 0.098, 3.6, 0.19, 6.7], "200 to 250": [7.8, 0.143, 5.5, 0.18, 10.0], "250 to 300": [7.7, 0.184, 6.6, 0.18, 14.5], "300 to 350": [6.8, 0.228, 6.9, 0.19, 15.1], "350 to 400": [6.0, 0.245, 6.2, 0.2, 13.9], "400 to 450": [4.9, 0.265, 5.1, 0.17, 13.6], "450 to 500": [4.1, 0.254, 3.8, 0.16, 9.0], "500 to 550": [3.8, 0.256, 3.2, 0.13, 7.2], "550 to 600": [2.0, 0.129, 0.8, 0.07, 2.6], "600 to 650": [0.8, 0.049, 0.1, 0.04, 1.2]}}, "dielectric_response": {"method": "Perturbation theory in r²SCAN+rVV10 by our DFT code, on a shifted 2×2×2 mesh, with the ions' part from the harmonic modes at Γ. One soft mode can dominate that part in a cell, so these are medians over every cell.", "known_error": "These weren't themselves checked against measurements. In 356 oxide cells both constants were a median 2% above those of a method in VASP, whose static constant erred by about 25% against measured oxides. That one was 1.6 to 1.8 times too high for five of nine films with much La or Zr, and only 0.4 to 0.6 of the four highest measured constants, those of Nb₂O₅, SrTa₂O₆, LaLuO₃ and a bismuth borate.", "electronic_dielectric_constant": 4.54, "static_dielectric_constant": 16.2, "mean_born_charges_e": {"Ba": 2.73, "Bi": 3.09, "O": -2.45, "Pb": 2.32}}, "run_times": ["r²SCAN+rVV10 relaxation, perturbation theory with a field and Allen–Feldman sums in our DFT code, 6 runs (96 to 101 atoms): 1,856 to 3,015 s each on 16 vCPUs (AMD EPYC)."]}